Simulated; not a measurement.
{"formula": "Ag2Cu2TeO6", "space_group": "C2/m", "property": "surface energy and band edges", "of": {"face": "(1 1 0)", "termination": "Cu, with 2 O at 0.18 Å beneath it as cut"}, "method": {"name": "r²SCAN on a slab, with HSE06 for the band edges that are marked so", "program": "dft", "known_error": "Magnets with a gap are untested, and on ten faces of other crystals ionisation energies were on average 0.8 eV too low in r²SCAN and 0.4 eV off in HSE06, and up to 1.7 and 1.1 too low."}, "notes": ["The slab was started in the crystal's magnetic order, and no other was tried at the face.", "The band edges are the crystal's own, and leave out the face's states in the gap.", "The moments are sizes, for each element's outermost atoms, however deep those lie. Each is within a sphere whose radius is about 0.4 of its atom's shortest bond, so a change in that bond at the face changes the value by that alone.", "The slab's atoms weren't shaken in DFT, so any distortion that orders the orbitals at the face may have been missed. In our tests with a U on six faces whose ions have a choice of orbitals, shaking lowered two surface energies, by 12 and 23%.", "The slab is bare and stoichiometric. A learned potential (PET-OMat) chose its cut and starting positions, from which r²SCAN relaxed it, with its middle held. A reconstruction may have been missed.", "The values leave out spin–orbit coupling.", "The remaining notes are on the crystal's structure and ground state.", "r²SCAN binds monovalent Cu in oxides too weakly against divalent Cu and the metal, by about 0.1 eV for each Cu atom in our test against measurement. So it makes Cu₂O unstable against CuO and Cu, though the real one is stable.", "r²SCAN can choose the wrong magnetic order, or give one to a crystal that really has none."], "caution": "The crystal's structure or ground state is in some doubt; see the notes after the results.", "structure": {"cell": {"a": 5.617, "b": 8.763, "c": 6.17, "beta": 83.73}, "sites": [["Ag", "4g", 0, 0.1716, 0], ["Cu", "4h", 0, 0.336, 0.5], ["Te", "2c", 0, 0, 0.5], ["O", "4i", 0.2973, 0, 0.6391], ["O", "8j", 0.1319, 0.1645, 0.3132]], "relaxed_in": "r²SCAN", "starting_structure": "a calculated one, made by putting other elements into a structure from the Materials Project or the Crystallography Open Database and relaxing it with the learned potential PET-OMat", "slab": {"atoms": 110, "thickness_A": 23.5, "surface_cell": {"a": 8.3, "b": 7.83, "gamma": 80.3}}}, "values": {"surface_energy_J_per_m2": 0.53, "ionisation_energy_eV": 5.62, "electron_affinity_eV": 4.63, "ionisation_energy_hse06_eV": 6.35, "electron_affinity_hse06_eV": 4.05, "gap_at_face_eV": 0.63, "empty_surface_states_below_conduction_bottom_eV": 0.36, "tensile_surface_stress_averaged_over_directions_N_per_m": -0.5, "outer_atoms_move_out_from_slab_middle_A": {"Cu": -0.28}, "moment_within_spheres_of_topmost_atoms_μB": {"Cu": 0.56}, "their_moment_within_spheres_in_the_crystal_μB": {"Cu": 0.65}}, "ground_state": {"method": "r²SCAN", "program": "dft", "energy_above_hull_meV_per_atom": 11, "magnetic_order": "antiferromagnetic"}, "notes_on_the_results": {"notes": ["The cut breaks 12.5 Cu–O (1.97 to 2.48 Å) bonds per nm², besides 3.1 Ag–Ag (3.13 Å) contacts, for the two new faces together.", "The remaining notes are on the crystal's structure and ground state.", "Without a U, the gap in r²SCAN of a compound with moments on an open d shell can be several times too narrow."]}, "run_times": {"this_property": ["The learned potential PET-OMat, first guess at the structure, which DFT may not use (22 atoms): 10 s on 4 vCPUs (Intel Xeon).", "The learned potential PET-OMat, screening and relaxations of candidate slabs, 4 runs: from 70 s (at most 96 atoms, 1 face) to 5.5 min (at most 171 atoms, 6 faces) on 16 vCPUs (Intel Xeon), summing to 12 min.", "r²SCAN relaxation in a fixed cell, 6 runs (spin-polarised, cell with vacuum): from 64 s (66 atoms, 6 k-points, 6 steps) to 3.1 min (110 atoms, 9 k-points, 4 steps) on 16 vCPUs (AMD EPYC), summing to 12 min.", "r²SCAN single point, 12 runs (spin-polarised): from 19 s (22 atoms, 108 k-points) to 4.0 min (110 atoms, 16 k-points, cell with vacuum) on 16 vCPUs (AMD EPYC), summing to 16 min.", "r²SCAN single point with band energies, 4 runs (spin-polarised): from 9 s (22 atoms, 24 k-points, bands at 1 k-point) to 8.7 min (110 atoms, 16 k-points, bands at 20 k-points, cell with vacuum) on 16 vCPUs (AMD EPYC), summing to 18 min.", "HSE06 single point with band energies (22 atoms, 24 k-points, bands at 3 k-points, spin-polarised): 52 s on 16 vCPUs (AMD EPYC).", "HSE06 single point, 3 runs (spin-polarised, cell with vacuum): from 3.8 min (44 atoms, 8 k-points) to 11 min (66 atoms, 6 k-points) on 16 vCPUs (AMD EPYC), summing to 26 min.", "Together these used 23 vCPU-hours.", "These runs were for 3 cuts of its faces together."]}}